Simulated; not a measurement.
{"formula": "SrReN3", "space_group": "C2/c", "property": "electric field gradients and quadrupole couplings", "method": {"name": "r²SCAN", "program": "dft", "known_error": "In our tests on 74 crystals, 83 quadrupole couplings of various elements lay typically 10% from the measured ones, and within 25% four times in five, though small ones can be far off."}, "notes": ["The gradients are for atoms at rest. Vzz is the tensor's principal value of largest size. A coupling is the size of eQVzz/h, for the isotope's tabulated quadrupole moment Q (Stone, IAEA, INDC(NDS)-0833, 2021). A site's number counts its element's sites in the structure's order. The gradients are calculated with harder PAW data than usual, which can change the gradients at elements other than Re by about a tenth.", "Spin–orbit coupling is left out, which can move the gradients at and beside Re. In our tests it moved some heavy elements' by next to nothing, and Bi's in Bi₂Se₃ by over half.", "The remaining notes are on the crystal's structure and ground state.", "The gap in r²SCAN is typically 20 to 30% too narrow, by our tests."], "caution": "Some of these results are doubtful; see the notes after them.", "values": {"sites": {"Sr1": {"Vzz_1e21_V_per_m2": -2.94, "asymmetry": 0.6, "isotope": "87Sr", "quadrupole_coupling_size_MHz": 21.7, "highest_NQR_line_MHz": 3.51}, "Sr2": {"Vzz_1e21_V_per_m2": 7.02, "asymmetry": 0.09, "isotope": "87Sr", "quadrupole_coupling_size_MHz": 51.8, "highest_NQR_line_MHz": 8.62}, "Re": {"Vzz_1e21_V_per_m2": 12.8, "asymmetry": 0.6, "Vzz_axis": "at 27° to its shortest bond (to N)", "isotope": "187Re", "quadrupole_coupling_size_MHz": 602, "highest_NQR_line_MHz": 170}, "N1": {"Vzz_1e21_V_per_m2": 3.54, "asymmetry": 0.68, "isotope": "14N", "quadrupole_coupling_size_MHz": 1.75, "highest_NQR_line_MHz": 1.61}, "N2": {"Vzz_1e21_V_per_m2": -3.43, "asymmetry": 0.87, "isotope": "14N", "quadrupole_coupling_size_MHz": 1.7, "highest_NQR_line_MHz": 1.64}, "N3": {"Vzz_1e21_V_per_m2": -1.34, "asymmetry": 0.8, "isotope": "14N", "quadrupole_coupling_size_MHz": 0.661, "highest_NQR_line_MHz": 0.628}}}, "structure": {"cell": {"a": 10.963, "b": 10.417, "c": 6.166, "beta": 106.34}, "sites": [["Sr", "4e", 0, 0.0921, 0.25], ["Sr", "4e", 0, 0.6829, 0.25], ["Re", "8f", 0.2103, 0.4136, 0.2527], ["N", "8f", 0.1242, 0.1085, 0.6663], ["N", "8f", 0.1372, 0.2679, 0.1664], ["N", "8f", 0.1547, 0.48, 0.4964]], "relaxed_in": "r²SCAN", "starting_structure": "a calculated one from the Materials Project"}, "ground_state": {"method": "r²SCAN", "program": "dft", "energy_above_hull_meV_per_atom": 0, "magnetic_order": "none"}, "notes_on_the_results": {"notes": ["By Löwdin's projections, Re's d orbitals hold 5.02 electrons, and dxy + dx²−y² − (dxz + dyz)/2 − dz² is −0.04, with z along the axis of Vzz. These counts move charge from anions to cations, so they compare only between sites with like neighbours, and to about 0.03 electron. A positive imbalance makes Vzz more positive, but uneven p orbitals, which aren't counted, often outweigh it.", "Where the asymmetry is near 1, Vzz's sign and axis say little."]}, "run_times": {"this_property": ["r²SCAN single point with electric field gradients (20 atoms, 120 k-points, 800 eV cutoff): 42 s on 16 vCPUs (Intel Xeon).", "r²SCAN single point (20 atoms, 120 k-points): 14 s on 16 vCPUs (Intel Xeon).", "Together these used 15 vCPU-minutes."]}}